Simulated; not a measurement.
{"subject": "Diffusion of one Cr adatom at an A step (with a square microfacet) of Al(111)", "series": ["Adatoms at an A step (with a square microfacet) of Al(111), in which the adatom changes", "Cr adatoms at an A step (with a square microfacet) of metals' close-packed faces, in which the substrate's metal changes"], "substrate": "The cell has Al₈₀ and one adatom, in 11.28 × 11.63 Å at 90°, and is 24.7 Å high. It was cut from the fcc crystal (a = 3.990 Å in r²SCAN+rVV10), with close-packed rows along x, and its lowest 40 atoms are held. The slab is the vicinal (3 2 2) face, whose straight steps have no kinks and lie only four or five rows apart. The clean slab was relaxed in each semilocal method, also from one random shake, which found nothing lower by over 0.02 eV. No other reconstruction was tried, whatever the real face does.", "method": {"r²SCAN+rVV10": "Plane-wave PAW in the DFT code, with a cutoff of 510 eV (the middle of a smooth one), 3 × 3 k-points centred on Γ, Gaussian smearing of 0.15 eV extrapolated to zero, and a dipole correction. Spin is collinear, with a free moment. Each site and saddle is converged to 0.03 eV/Å on DFT's own forces, and each saddle's DFT curvature along its path is negative or nearly zero, unless a doubt says otherwise. Forces had an SCF tolerance of 1e-6 eV an atom, which is looser than the default. Each energy had the default, and the program's search for lower electronic states.", "PBEsol": "Converged in the same way at its own lattice constant (+0.6%), with a cutoff of 420 eV. r²SCAN+rVV10's points didn't give its barriers, so it had a search of its own, from those paths.", "RPBE": "Converged in the same way at its own lattice constant (+1.9%), with a cutoff of 420 eV. Its points began at r²SCAN+rVV10's, and it had no search of its own for other sites or paths.", "search": "The learned potential PET-OMat-S v1.0.0, corrected to this case's 42 r²SCAN+rVV10 points, proposed the structures. From 19 unlike places it found 7 sites and traced 4 paths between sites, and 2 exchanges with one surface atom, of which DFT followed the lowest if it came within about 0.6 eV of the hops. Every energy here is DFT's, but which sites a saddle joins, and the stability of each point in other directions, rest on that corrected potential.", "left_out": "The energies have no zero-point or thermal part, and no spin–orbit coupling. The cell is neutral, and the surface has no defects but those named."}, "known_errors": ["Against 5 measured barriers along steps, r²SCAN+rVV10's median error is 35% (0.27 eV), and against 10 measured Ehrlich–Schwoebel barriers it is 0.15 eV (120% of their mean size), with 0.68 eV the worst. PBEsol's are 39% and 136%, and RPBE's 30% and 98%. Always guessing the median measured value would err by 18% and 0.05 eV (44%), so both miss our marks. It was noticed afterwards that one measured descent probably counts from a trap at the step's brink. Counted so, r²SCAN+rVV10's median error falls to 0.10 eV (85%), which still misses. Real steps have kinks, at which descent can be easier. On flat faces, mostly of metals, r²SCAN+rVV10's barriers have a median error of 26% against 87 measurements, which misses our mark of 20%.", "Against 26 measured adsorption energies of metal atoms, nearly all on metals, r²SCAN+rVV10's median error is 26% (0.53 eV; always guessing the measured median gives 15%), and it binds too strongly in 21. That misses our mark of 10%.", "A harder search from other starts, begun on another potential, was made for 7 random cases of this sort (1 slower one had not ended, and may do worse). It changed none of 27 barriers by over 0.03 eV, and 1 more had a value in only one of the searches. Rearranged structures are only met by chance, and it met one over 0.1 eV below the usual search's lowest in none of those cases.", "In 4 random cases at steps, one more layer with a finer k-mesh and more vacuum changed barriers by a mean of 0.02 eV (4% of their mean size) and at most 0.05 eV, and adsorption energies by a mean of 0.01 eV (1% or less of their mean size) and at most 0.01 eV. It changed one case's Ehrlich–Schwoebel barriers by more, from +0.09 to -0.06 eV by a hop, and from -0.07 to -0.16 by exchange. Wider terraces weren't tried. "], "meanings": "An adsorption energy is from the clean slab and the free atom, and is negative where the atom binds. The terrace's hop runs along the step, between the first and second rows behind the edge's own. A barrier for descending counts from the lowest site at the brink, or from the terrace's if the brink has none. An Ehrlich–Schwoebel barrier is the descent's saddle less that of the terrace's hop. In an exchange the adatom takes the place of an atom of the edge, and pushes it out to the step's foot. Exchange on the terrace and along the foot isn't covered, though on some (100) faces it is the terrace's easier move.", "energies_eV": {"barrier for hopping on the terrace": {"r²SCAN+rVV10": 0.015, "PBEsol": 0.038, "RPBE": 0.013}, "barrier for hopping along the step's foot": {"r²SCAN+rVV10": 0.383, "PBEsol": 0.413, "RPBE": 0.368}, "barrier for descending by a hop": {"r²SCAN+rVV10": 0.363, "PBEsol": 0.519, "RPBE": 0.363}, "Ehrlich–Schwoebel barrier, by a hop": {"r²SCAN+rVV10": 0.279, "PBEsol": 0.374, "RPBE": 0.237}, "barrier for descending by exchange": {"r²SCAN+rVV10": 0.085, "PBEsol": 0.051, "RPBE": 0.058}, "Ehrlich–Schwoebel barrier, by exchange": {"r²SCAN+rVV10": 0.001, "PBEsol": -0.093, "RPBE": -0.067}, "energy at the step's foot, from the terrace": {"r²SCAN+rVV10": -1.003, "PBEsol": -1.033, "RPBE": -0.882}, "adsorption energy at the step's foot": {"r²SCAN+rVV10": -2.993, "PBEsol": -3.295, "RPBE": -2.632}}, "agreement_between_methods": ["The barrier for hopping along the step's foot spans 0.045 eV among these 3 methods, or 12% of their mean size.", "The adsorption energy at the step's foot spans 0.663 eV among these 3 methods, or 22% of their mean size.", "Of descent by a hop and descent by exchange, descent by exchange is lower in r²SCAN+rVV10, PBEsol and RPBE."], "rates_per_second": {"about": "At 25, 100, 250 and 400 °C, for crossing one copy of that saddle from the site that its barrier counts from, by transition-state theory with no tunnelling or recrossing. Every method takes r²SCAN+rVV10's prefactors, which treat the adatom alone, on a held slab, as a quantum harmonic oscillator. The prefactors haven't been checked against measurements, and an error of 0.1 eV in a barrier changes a rate 49-fold at 25 °C and 5.6-fold at 400 °C.", "hopping on the terrace": {"prefactor": "2.1e12, 2.1e12, 2.1e12, 2.1e12 (from vibrations of 2.6, 2.7 and 4.8 THz at the site, and 3.3 and 4.8 THz across the saddle)", "note": "The barrier is under 3 kT from 25 °C in r²SCAN+rVV10, PBEsol and RPBE. The motion is then no longer by separate hops, and the rate is only a scale.", "r²SCAN+rVV10": "1.2e12, 1.3e12, 1.5e12, 1.6e12", "PBEsol": "4.8e11, 6.5e11, 9.1e11, 1.1e12", "RPBE": "1.3e12, 1.4e12, 1.6e12, 1.7e12", "fastest_over_slowest": "2.6, 2.2, 1.7, 1.5"}, "hopping along the step's foot": {"prefactor": "4.2e12, 4.1e12, 4.1e12, 4.1e12 (from vibrations of 3.8, 4.5 and 4.7 THz at the site, and 4.0 and 5.0 THz across the saddle)", "r²SCAN+rVV10": "1.4e6, 2.8e7, 8.4e8, 5.6e9", "PBEsol": "4.3e5, 1.1e7, 4.3e8, 3.3e9", "RPBE": "2.5e6, 4.4e7, 1.2e9, 7.2e9", "fastest_over_slowest": "5.8, 4.1, 2.7, 2.2"}, "descending by a hop": {"prefactor": "2.6e12, 2.5e12, 2.5e12, 2.5e12 (from vibrations of 1.9, 3.9 and 5.0 THz at the site, and 3.3 and 4.6 THz across the saddle)", "r²SCAN+rVV10": "1.9e6, 3.2e7, 8.1e8, 4.8e9", "PBEsol": "4.3e3, 2.5e5, 2.5e7, 3.3e8", "RPBE": "1.9e6, 3.2e7, 8.1e8, 4.8e9", "fastest_over_slowest": "4.3e2, 1.3e2, 32, 15"}, "descending by exchange": {"prefactor": "2.1e12, 2.1e12, 2.1e12, 2.1e12 (assumed to be that for hopping on the terrace, so these rates may be tenfold off or more)", "note": "The barrier is under 3 kT from 25 °C in PBEsol and RPBE, and from 100 °C in r²SCAN+rVV10. The motion is then no longer by separate hops, and the rate is only a scale.", "r²SCAN+rVV10": "7.7e10, 1.5e11, 3.2e11, 4.9e11", "PBEsol": "2.9e11, 4.3e11, 6.8e11, 8.7e11", "RPBE": "2.2e11, 3.5e11, 5.8e11, 7.7e11", "fastest_over_slowest": "3.8, 2.9, 2.1, 1.8"}}, "sites_and_saddles_in_r²SCAN+rVV10": {"terrace site": {"nearest_neighbours_A": "3 Al at 2.64", "distance_beyond_the_edge's_row_A": -3.13, "height_over_the_edge's_row_A": 2.0, "most_displaced_atom_of_the_slab": "Al, by 0.08 Å", "adatom's_Hirshfeld_moment_muB": 4.58, "cell's_moment_muB": 4.7, "change_in_the_work_function_eV": -0.32, "atoms_around_the_adatom_A": "Cr 0.00 0.00 0.00; Al -1.47 -1.17 -1.85; Al 1.47 -1.17 -1.85; Al 0.00 1.32 -2.29; Al 0.00 -3.47 -1.31; Al 2.83 1.26 -2.27; Al -2.83 1.26 -2.27"}, "saddle on the terrace": {"energy_over_the_terrace_site_eV": 0.015, "nearest_neighbours_A": "2 Al at 2.60, 1 Al at 2.80", "distance_beyond_the_edge's_row_A": -3.74, "height_over_the_edge's_row_A": 2.0, "most_displaced_atom_of_the_slab": "Al, by 0.15 Å", "adatom's_Hirshfeld_moment_muB": 4.57, "cell's_moment_muB": 4.62, "change_in_the_work_function_eV": -0.31, "adatom's_rough_share_of_the_motion_along_the_path": 0.78, "atoms_around_the_adatom_A": "Cr 0.00 0.00 0.00; Al 1.07 0.73 -2.25; Al -0.47 -1.86 -1.76; Al -1.80 0.66 -2.04; Al 2.33 -1.68 -1.62; Al -0.41 3.04 -2.63; Al -3.26 -1.75 -1.71"}, "site at the brink": {"energy_over_the_terrace_site_eV": -0.068, "nearest_neighbours_A": "1 Al at 2.56, 1 Al at 2.58, 1 Al at 2.84, 1 Al at 2.96", "distance_beyond_the_edge's_row_A": -1.02, "height_over_the_edge's_row_A": 1.85, "most_displaced_atom_of_the_slab": "Al, by 0.39 Å", "adatom's_Hirshfeld_moment_muB": 4.46, "cell's_moment_muB": 4.53, "change_in_the_work_function_eV": -0.35, "atoms_around_the_adatom_A": "Cr 0.00 0.00 0.00; Al 0.86 -1.71 -1.69; Al -0.80 1.08 -2.21; Al -2.04 -1.29 -1.49; Al 2.02 0.91 -1.97; Al 3.60 -1.39 -1.61; Al -0.71 -1.10 -4.00"}, "saddle of the descent by a hop": {"energy_over_the_terrace_site_eV": 0.295, "nearest_neighbours_A": "2 Al at 2.62", "distance_beyond_the_edge's_row_A": 0.89, "height_over_the_edge's_row_A": 1.91, "most_displaced_atom_of_the_slab": "Al, by 0.12 Å", "adatom's_Hirshfeld_moment_muB": 4.8, "cell's_moment_muB": 4.74, "change_in_the_work_function_eV": -0.54, "adatom's_rough_share_of_the_motion_along_the_path": 0.96, "atoms_around_the_adatom_A": "Cr 0.00 0.00 0.00; Al -1.53 0.50 -2.07; Al 1.53 0.50 -2.07; Al 0.00 2.81 -2.52; Al -1.41 -1.66 -3.85; Al 1.41 -1.66 -3.85"}, "saddle of the descent by exchange": {"energy_over_the_terrace_site_eV": 0.017, "nearest_neighbours_A": "1 Al at 2.57, 1 Al at 2.60, 1 Al at 2.76, 1 Al at 2.80", "distance_beyond_the_edge's_row_A": -0.68, "height_over_the_edge's_row_A": 1.47, "most_displaced_atom_of_the_slab": "Al, by 1.19 Å, with its neighbours 1 Al at 2.55, 1 Cr at 2.57, 1 Al at 2.59, 1 Al at 2.81 Å", "adatom's_Hirshfeld_moment_muB": 4.36, "cell's_moment_muB": 4.45, "change_in_the_work_function_eV": -0.22, "adatom's_rough_share_of_the_motion_along_the_path": 0.31, "atoms_around_the_adatom_A": "Cr 0.00 0.00 0.00; Al -1.14 -1.91 -1.27; Al 1.06 1.51 -1.84; Al 2.31 -0.90 -1.22; Al -1.80 1.31 -1.70; Al 0.95 -0.70 -3.65; Al -3.52 -0.90 -1.22; Al -1.86 -0.69 -3.70"}, "site at the step's foot": {"energy_over_the_terrace_site_eV": -1.003, "nearest_neighbours_A": "2 Al at 2.65, 2 Al at 2.71, 1 Al at 2.76", "distance_beyond_the_edge's_row_A": 2.31, "height_over_the_edge's_row_A": -0.13, "most_displaced_atom_of_the_slab": "Al, by 0.13 Å", "adatom's_Hirshfeld_moment_muB": 4.18, "cell's_moment_muB": 4.22, "change_in_the_work_function_eV": -0.13, "atoms_around_the_adatom_A": "Cr 0.00 0.00 0.00; Al 1.46 0.14 -2.21; Al -1.47 0.14 -2.21; Al 1.45 2.27 -0.31; Al -1.45 2.27 -0.31; Al 0.00 -2.25 -1.61; Al 0.00 2.55 -2.75; Al 2.82 -2.25 -1.71; Al -2.82 -2.25 -1.71"}, "saddle along the step's foot": {"energy_over_the_terrace_site_eV": -0.62, "nearest_neighbours_A": "1 Al at 2.54, 1 Al at 2.74, 2 Al at 2.78", "distance_beyond_the_edge's_row_A": 2.81, "height_over_the_edge's_row_A": -0.21, "most_displaced_atom_of_the_slab": "Al, by 0.31 Å", "adatom's_Hirshfeld_moment_muB": 4.34, "cell's_moment_muB": 4.44, "change_in_the_work_function_eV": -0.15, "adatom's_rough_share_of_the_motion_along_the_path": 0.79, "atoms_around_the_adatom_A": "Cr 0.00 0.00 0.00; Al 0.00 0.71 -2.44; Al 0.00 2.72 -0.39; Al 1.40 -1.74 -1.65; Al -1.41 -1.74 -1.64; Al 2.81 0.63 -2.10; Al -2.81 0.63 -2.11; Al 2.83 2.76 -0.34; Al -2.84 2.76 -0.34"}}, "clean_surface": {"work_function_eV": {"r²SCAN+rVV10": 4.23, "PBEsol": 4.17, "RPBE": 4.04}}, "free_atom": {"moment_muB": {"r²SCAN+rVV10": 6.0, "PBEsol": 6.0, "RPBE": 6.0}}, "run_times": ["r²SCAN+rVV10 relaxation of a bulk metal in the DFT code (1 atoms): 7 s on 8 vCPUs (AMD EPYC).", "r²SCAN+rVV10 relaxation of a clean slab (80 atoms): 116 s on 16 vCPUs (AMD EPYC).", "search for sites and paths on the learned potential PET-OMat-S v1.0.0 (81 atoms): 284 s on 8 vCPUs (AMD EPYC).", "r²SCAN+rVV10 single points that steer the search in the DFT code, 8 runs (81 atoms): 10 to 22 s each on one H100.", "search for sites and paths on the learned potential PET-OMat-S v1.0.0, corrected to the DFT points so far, 7 runs (81 atoms): 119 to 427 s each on 8 vCPUs (AMD EPYC, Intel Xeon).", "r²SCAN+rVV10 points that settle a minimum, and its search for lower states, in the DFT code, 6 runs (81 atoms): 23 to 48 s each on one H100.", "r²SCAN+rVV10 points that settle a saddle, and its search for lower states, in the DFT code, 5 runs (81 atoms): 31 to 41 s each on one H100.", "r²SCAN+rVV10 single point of a clean slab, with the search for lower states, in the DFT code (80 atoms): 207 s on 16 vCPUs (AMD EPYC).", "r²SCAN+rVV10 states of a free atom in the DFT code (1 atoms): 31 s on 8 vCPUs (AMD EPYC).", "r²SCAN+rVV10 single points for the adatom's vibrations in the DFT code, 6 runs (81 atoms): 24 to 39 s each on one H100.", "PBEsol relaxation of a bulk metal in the DFT code (1 atoms): 5 s on 8 vCPUs (AMD EPYC).", "PBEsol relaxation of a clean slab, 2 runs (80 atoms): 12 to 68 s each on 16 vCPUs (AMD EPYC).", "PBEsol single point of a clean slab, with the search for lower states, in the DFT code (80 atoms): 74 s on 16 vCPUs (AMD EPYC).", "PBEsol states of a free atom in the DFT code (1 atoms): 10 s on 8 vCPUs (AMD EPYC).", "PBEsol points that settle a saddle, and its search for lower states, in the DFT code, 5 runs (81 atoms): 24 to 36 s each on one H100.", "PBEsol points that settle a minimum, and its search for lower states, in the DFT code, 5 runs (81 atoms): 20 to 28 s each on one H100.", "PBEsol single points that steer the search in the DFT code (81 atoms): 12 s on one H100.", "RPBE relaxation of a bulk metal in the DFT code (1 atoms): 6 s on 8 vCPUs (AMD EPYC).", "RPBE relaxation of a clean slab, 2 runs (80 atoms): 13 to 66 s each on 16 vCPUs (AMD EPYC).", "RPBE single point of a clean slab, with the search for lower states, in the DFT code (80 atoms): 107 s on 16 vCPUs (AMD EPYC).", "RPBE states of a free atom in the DFT code (1 atoms): 10 s on 8 vCPUs (AMD EPYC).", "RPBE points that settle a saddle, and its search for lower states, in the DFT code, 5 runs (81 atoms): 24 to 38 s each on one H100.", "RPBE points that settle a minimum, and its search for lower states, in the DFT code, 3 runs (81 atoms): 21 to 39 s each on one H100."]}